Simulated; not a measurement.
{"formula": "ScPd2Zn2", "space_group": "C2/m", "property": "plasma frequency and Fermi velocity", "method": {"name": "r²SCAN", "program": "The DFT code and BoltzTraP2 26.3.1", "known_error": "In our tests on 28 metals, its plasma frequencies missed the measured ones by 13% in the median and were mostly too high, most of all in the magnets Fe and FeSn, at 1.7 and 2.6 times the measured."}, "notes": ["BoltzTraP2 interpolated the bands from 728 irreducible k-points. The sums over the Fermi surface are at 300 K, without spin–orbit coupling. The plasma frequency is Drude's, unscreened. All electrons are taken to have one mean free path λ, which isn't calculated. Correlations that make electrons heavier are left out."], "values": {"plasma_frequency_eV": 4.52, "rms_fermi_velocity_1e5_m_per_s": 5.77, "resistivity_times_mean_free_path_1e-16_ohm_m2": 15.1, "lowest_plasma_frequency_eV": 3.96, "highest_plasma_frequency_eV": 4.95, "resistivity_times_mean_free_path_along_best_axis_1e-16_ohm_m2": 13.2, "resistivity_times_mean_free_path_along_worst_axis_1e-16_ohm_m2": 17.9}, "structure": {"cell": {"a": 7.696, "b": 4.505, "c": 4.912, "beta": 111.54}, "sites": [["Sc", "2a", 0, 0, 0], ["Pd", "4i", 0.3807, 0, 0.204], ["Zn", "4i", 0.2483, 0, 0.6372]], "relaxed_in": "r²SCAN", "starting_structure": "a calculated one from the Alexandria database"}, "ground_state": {"method": "r²SCAN", "program": "dft", "energy_above_hull_meV_per_atom": 34, "magnetic_order": "none"}, "notes_on_the_results": {"notes": ["The plasma frequency is 4.95 eV at 7° from a, 4.59 along b and 3.96 at 7° from the normal to the ab plane, with a root mean square of 4.52. On their own k-mesh, these sums have 0.37 states per eV and atom at the Fermi level.", "The resistivity times λ is 13.2 × 10⁻¹⁶ Ω m² at 10° from a, 14.8 along b and 17.9 at 10° from the normal to the ab plane, with a harmonic mean of 15.1."]}, "run_times": {"this_property": ["r²SCAN single point with band energies, 2 runs (5 atoms, 567 k-points): 17 s (bands at 270 k-points) and 20 s (bands at 320 k-points) on 4 vCPUs (AMD EPYC).", "r²SCAN single point with band energies (5 atoms, 567 k-points, bands at 728 k-points): 8 s on 16 vCPUs (AMD EPYC).", "BoltzTraP2, band interpolation and Boltzmann transport, 2 runs (5 atoms, 3 bands): 7 s (270 irreducible k-points) and 8 s (728 irreducible k-points) on 4 vCPUs (AMD EPYC).", "Together these used 5.6 vCPU-minutes."]}}